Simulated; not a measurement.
{"formula": "Co2CrV3(PO4)6", "space_group": "P1", "property": "relaxed structure and formation energy", "method": {"name": "r²SCAN+U (U = 2.3 eV on Co, 1 eV on Cr and 1 eV on V)", "program": "dft", "known_error": "On oxides and halides with a U in our tests, it missed measured formation enthalpies by 0.03 eV per atom and volumes by 1% on average. Its competing phases and elements may have used any of our builds. Put on one zero, their energies agreed within 0.13 meV per atom in nine of ten, but about one magnetic run in fifty ended in another state."}, "notes": ["A learned potential took the relaxation's first steps, and DFT finished it. No distortion of lower symmetry was looked for, except any that an order of spins or orbitals brings, so the crystal may be unstable against one.", "The hull is built from a list of measured and predicted phases of these elements, in the same method. Most of those were relaxed by a learned potential and then loosely by DFT, which in a few left the potential's cell as it was.", "The energies of the metals with a U, and of O₂, F₂ and Cl₂, each have a shift that is fitted to measured formation enthalpies.", "A label such as Co1 counts that element's sites, in the structure's order.", "The formation energy is relative to Co's fitted energy, Cr's fitted energy, V's fitted energy, black P (measured enthalpies usually start from red P or else from white P, which lies higher) and O₂'s fitted energy.", "In our tests on oxides, the gap in r²SCAN with a U missed measured ones by 0.5 eV on average, and was about as often too wide as too narrow.", "r²SCAN+U can choose the wrong magnetic order, or give one to a crystal that really has none.", "With a U, an order of the d orbitals can distort a crystal far more than it really does."], "caution": "Some of these results are doubtful; see the notes after them.", "values": {"formation_energy_eV_per_atom": -2.382, "energy_above_hull_meV_per_atom": 10, "band_gap_eV": 0.31, "gap_is_direct": true, "least_direct_gap_eV": 0.31, "density_g_per_cm3": 3.47, "volume_Å3_per_atom": 11.86, "magnetic_order": "ferromagnetic", "kind_of_order_is_decided_in_this_method": false, "net_moment_μB_per_formula_unit": 13.0, "dimensions_of_bonding": 3, "is_polar": true, "nearest_neighbours_Å": {"P–O": 1.5, "V–O": 1.85, "Cr–O": 1.92, "Co–O": 2.12}, "neighbours": {"Co1": "6 O (2 at 2.16, 2 at 2.17 and 2 at 2.18 Å)", "Co2": "6 O (1 at 2.12, 2 at 2.13 and 3 at 2.15 Å)", "Cr": "6 O at 1.92 to 2.01 Å [CrO₆ octahedron, angles 80 to 97°]", "V1 and V3": "6 O at 1.85 to 2.00 Å [VO₆ octahedron, angles 80 to 98°]", "V2": "6 O at 1.92 to 2.05 Å [VO₆ octahedron, angles 80 to 97°]", "P1, P2, P3, P4, P5 and P6": "4 O at 1.50 to 1.56 Å", "O1, O4, O5, O8, O9, O13, O16, O20 and O24": "1 P at 1.50 to 1.54 Å and 1 V at 1.85 to 1.96 Å (P–O–V 152 to 155°)", "O2, O3, O6, O7, O11, O15, O18, O22 and O23": "1 P at 1.54 to 1.56 Å, 1 V at 1.97 to 2.05 Å and 1 Co at 2.12 to 2.18 Å", "O10, O14 and O19": "1 P at 1.54 Å, 1 Cr at 2.00 to 2.01 Å and 1 Co at 2.13 to 2.15 Å", "O12, O17 and O21": "1 P at 1.50 Å and 1 Cr at 1.92 to 1.93 Å (P–O–Cr 153 to 154°)"}, "shortest_distances_of_other_pairs_Å": {"Co–Cr": 2.86, "Co–V": 2.87}, "lowest_mixture_of_other_formulas": [{"formula": "Co3Cr4(PO4)6", "space_group": "P-1", "share_of_atoms": 0.257, "formation_energy_eV_per_atom": -2.326, "structure_is_from": "the Materials Project"}, {"formula": "Co(VO)2(PO4)2", "space_group": "P2_1/c", "share_of_atoms": 0.243, "formation_energy_eV_per_atom": -2.382, "structure_is_from": "the Materials Project"}, {"formula": "VP2O7", "space_group": "P-1", "share_of_atoms": 0.232, "formation_energy_eV_per_atom": -2.462, "structure_is_from": "Alexandria"}, {"formula": "VPO4", "space_group": "Cmcm", "share_of_atoms": 0.167, "formation_energy_eV_per_atom": -2.574, "structure_is_from": "the Materials Project"}, {"formula": "Co2P2O7", "space_group": "P2_1/c", "share_of_atoms": 0.102, "formation_energy_eV_per_atom": -2.133, "structure_is_from": "the Materials Project"}], "energy_above_that_mixture_meV_per_atom": 10}, "structure": {"cell": {"a": 8.381, "b": 8.392, "c": 8.415, "alpha": 60.81, "beta": 60.95, "gamma": 60.89}, "sites": [["Co", "1a", 0, 0, 0], ["Co", "1a", 0.4988, 0.4998, 0.5009], ["Cr", "1a", 0.6392, 0.6405, 0.6405], ["V", "1a", 0.1438, 0.1434, 0.1432], ["V", "1a", 0.3571, 0.3606, 0.3603], ["V", "1a", 0.8562, 0.8569, 0.856], ["P", "1a", 0.0401, 0.4581, 0.752], ["P", "1a", 0.2498, 0.9581, 0.5438], ["P", "1a", 0.4574, 0.7504, 0.04], ["P", "1a", 0.5426, 0.2503, 0.9562], ["P", "1a", 0.7505, 0.0396, 0.457], ["P", "1a", 0.9556, 0.5438, 0.2509], ["O", "1a", 0.0008, 0.383, 0.1821], ["O", "1a", 0.0601, 0.2586, 0.9155], ["O", "1a", 0.0848, 0.9397, 0.7412], ["O", "1a", 0.1132, 0.5079, 0.3151], ["O", "1a", 0.1812, 0.0032, 0.3828], ["O", "1a", 0.2383, 0.4485, 0.5938], ["O", "1a", 0.2583, 0.9133, 0.0629], ["O", "1a", 0.3111, 0.1165, 0.5104], ["O", "1a", 0.3808, 0.1815, 0.9999], ["O", "1a", 0.4093, 0.7602, 0.5559], ["O", "1a", 0.4484, 0.589, 0.2375], ["O", "1a", 0.4912, 0.6905, 0.8819], ["O", "1a", 0.5069, 0.3093, 0.1152], ["O", "1a", 0.5529, 0.4108, 0.759], ["O", "1a", 0.5904, 0.2374, 0.4469], ["O", "1a", 0.6169, 0.8211, 0.997], ["O", "1a", 0.69, 0.8816, 0.4903], ["O", "1a", 0.7411, 0.086, 0.935], ["O", "1a", 0.7577, 0.555, 0.4104], ["O", "1a", 0.8209, 0.995, 0.6171], ["O", "1a", 0.8817, 0.4934, 0.6906], ["O", "1a", 0.915, 0.0605, 0.2591], ["O", "1a", 0.938, 0.7422, 0.0867], ["O", "1a", 0.9954, 0.6176, 0.8237]], "relaxed_in": "r²SCAN+U (U = 2.3 eV on Co, 1 eV on Cr and 1 eV on V)", "before_relaxation": {"source": "a calculated one from the Materials Project", "space_group": "R3", "cell": {"a": 8.606, "c": 20.717}, "sites": [["Co", "3a", 0, 0, 0], ["Co", "3a", 0, 0, 0.5002], ["Cr", "3a", 0, 0, 0.141], ["V", "3a", 0, 0, 0.357], ["V", "3a", 0, 0, 0.6423], ["V", "3a", 0, 0, 0.8574], ["P", "9b", 0.0001, 0.2921, 0.2492], ["P", "9b", 0.0004, 0.7069, 0.7495], ["O", "9b", 0.0002, 0.8068, 0.8109], ["O", "9b", 0.002, 0.1975, 0.1881], ["O", "9b", 0.0184, 0.1832, 0.9225], ["O", "9b", 0.0194, 0.8363, 0.4217], ["O", "9b", 0.1409, 0.4742, 0.9781], ["O", "9b", 0.1433, 0.6708, 0.3549], ["O", "9b", 0.1683, 0.6865, 0.7424], ["O", "9b", 0.1685, 0.4848, 0.2454]]}}, "notes_on_the_results": {"notes": ["The crystal's structure is within 0.1 Å of space group R3.", "The crystal's relaxation began in space group R3 with 36 atoms in the primitive cell, and didn't keep that symmetry.", "Through its 6 O, Co1 shares faces with 2 V, and corners with 6 P. Through its 6 O, Co2 shares faces with 1 Cr and 1 V, and corners with 6 P. Through its 6 O, Cr shares a face with 1 Co, and corners with 6 P. Through its 6 O, each V shares a face with 1 Co, and corners with 6 P. Through its 4 O, each P shares corners with 2 Co, 1 Cr and 3 V.", "No other structure of this formula was found to lie lower.", "The magnetic order is undecided, since the lowest states are too close to rank with confidence.", "Occupations of the d shells' natural orbitals, out of 1 for each spin, with U = 2.3 eV on Co and 1 eV on Cr and 1 eV on V: Co2, majority 1.00 × 3, 0.99 × 2 and minority 1.00, 0.99, 0.09 × 2, 0.03; Co1, majority 1.00 × 3, 0.99 × 2 and minority 1.00, 0.99, 0.09 × 2, 0.02; Cr, majority 0.98, 0.97 × 2, 0.27 × 2 and minority 0.22 × 2, 0.09 × 2, 0.08; V3, majority 0.99, 0.31, 0.30, 0.25, 0.24 and minority 0.27 × 2, 0.17 × 2, 0.10. Other sites are left out.", "The electrons with a U may settle in several states, and this is the lowest that a search found in this cell. The orbitals with a U have less symmetry than the starting structure, and the atoms were free to follow.", "The band gap is direct, at the zone-boundary point k = (0.5, 0, 0.5). Both edges of the gap belong to the majority spin. The valence bands are as high at the zone-boundary point k = (0.5, 0.5, 0.5), to within 0.01 eV. Here k is in the reciprocal axes of the conventional cell."]}, "run_times": {"relaxation_and_ground_state": ["The learned potential PET-OMat, first guess at the structure, which DFT may not use (36 atoms): 13 s on 4 vCPUs (AMD EPYC).", "r²SCAN+U single point, 5 runs (36 atoms, 3×3×3 k-mesh, spin-polarised): 39 s to 16 min each on 16 vCPUs (AMD EPYC), summing to 38 min.", "r²SCAN+U search for the lowest filling of the orbitals, 3 runs (36 atoms, spin-polarised, light settings): from 6.4 min (8 k-points) to 27 min (9 k-points) on 4 vCPUs, summing to 49 min.", "r²SCAN+U single point, 88 runs: from 9 s (36 atoms, 3×3×3 k-mesh, light settings) to 11 min (72 atoms, 72 k-points, spin-polarised) on 16 vCPUs (AMD EPYC), summing to 1.7 h.", "r²SCAN+U single point, with its SCF unconverged, 2 runs (36 atoms, 3×3×3 k-mesh, spin-polarised): 3.8 to 4.5 min each on 16 vCPUs (AMD EPYC).", "r²SCAN+U relaxation, 11 runs (spin-polarised): from 3.3 min (36 atoms, 48 k-points, 6 steps) to 17 min (36 atoms, 98 k-points, 22 steps) on 16 vCPUs (AMD EPYC), summing to 68 min.", "r²SCAN+U single point with band energies, 2 runs (36 atoms, 144 k-points, spin-polarised): 2.5 min (bands at 45 k-points) and 4.0 min (bands at 231 k-points) on 16 vCPUs (AMD EPYC).", "Together these used 62 vCPU-hours."]}}